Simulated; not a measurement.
{"formula": "CsY(BH4)4", "space_group": "I4_1/a", "property": "Raman spectrum", "method": {"name": "harmonic modes at Γ, from force constants, Born charges and Raman tensors by perturbation theory in r²SCAN, with Placzek's formula for a powder's areas at 532 nm and 300 K, off resonance", "program": "The DFT code, with our own scripts for the modes, their symmetries and their areas", "known_error": "In our tests on 40 insulators, half of 110 measured Raman lines were met within 1.4%, and nine in ten within 7%; none of those crystals had an imaginary mode at Γ."}, "notes": ["Strongest means of largest area. Widths aren't calculated, and a narrow line may stand taller.", "A mode whose frequency is imaginary or zero has no Raman strength.", "Only a few kinds of bond are examined in naming a mode's motion, so it may also stretch others.", "A negative frequency is an imaginary one.", "The remaining notes are on the crystal's structure and ground state.", "The gap in r²SCAN is typically 20 to 30% too narrow, by our tests."], "caution": "Some of these results are doubtful; see the notes after them.", "values": {"lines_allowed_by_symmetry": 49, "strongest_line_cm-1": null, "strongest_line_percent_of_area": null, "strongest_line_efficiency_1e-9_per_cm_per_sr": null, "total_efficiency_1e-9_per_cm_per_sr": null, "lines": [{"frequency_cm-1": -104, "symmetry": "Bg", "area_percent_of_strongest": null, "kinetic_energy_and_motion": "H 99%; turns BH₄ groups"}, {"frequency_cm-1": 29, "symmetry": "Eg", "area_percent_of_strongest": null, "kinetic_energy_and_motion": "Cs 91%"}, {"frequency_cm-1": 43, "symmetry": "Bg", "area_percent_of_strongest": null, "kinetic_energy_and_motion": "Cs 82%"}, {"frequency_cm-1": 62, "symmetry": "Bg", "area_percent_of_strongest": null, "kinetic_energy_and_motion": "Y 59%, Cs 18%, B 17%"}, {"frequency_cm-1": 65, "symmetry": "Eg", "area_percent_of_strongest": null, "kinetic_energy_and_motion": "Y 53%, B 25%, H 16%"}, {"frequency_cm-1": 85, "symmetry": "Eg", "area_percent_of_strongest": null, "kinetic_energy_and_motion": "B 47%, H 40%; shifts BH₄ groups"}, {"frequency_cm-1": 95, "symmetry": "Ag", "area_percent_of_strongest": null, "kinetic_energy_and_motion": "B 72%, H 28%; shifts BH₄ groups"}, {"frequency_cm-1": 146, "symmetry": "Eg", "area_percent_of_strongest": null, "kinetic_energy_and_motion": "H 75%, B 20%; turns BH₄ groups"}, {"frequency_cm-1": 155, "symmetry": "Ag", "area_percent_of_strongest": null, "kinetic_energy_and_motion": "B 72%, H 28%; shifts BH₄ groups"}, {"frequency_cm-1": 159, "symmetry": "Bg", "area_percent_of_strongest": null, "kinetic_energy_and_motion": "B 65%, H 26%; shifts BH₄ groups"}, {"frequency_cm-1": 181, "symmetry": "Bg", "area_percent_of_strongest": null, "kinetic_energy_and_motion": "B 72%, H 28%; shifts BH₄ groups"}, {"frequency_cm-1": 190, "symmetry": "Eg", "area_percent_of_strongest": null, "kinetic_energy_and_motion": "B 63%, H 28%; shifts BH₄ groups"}, {"frequency_cm-1": 192, "symmetry": "Ag", "area_percent_of_strongest": null, "kinetic_energy_and_motion": "H 100%; turns BH₄ groups"}, {"frequency_cm-1": 414, "symmetry": "Eg", "area_percent_of_strongest": null, "kinetic_energy_and_motion": "B 55%, H 27%, Y 18%; shifts BH₄ groups"}, {"frequency_cm-1": 433, "symmetry": "Bg", "area_percent_of_strongest": null, "kinetic_energy_and_motion": "B 62%, H 22%, Y 16%; shifts BH₄ groups"}, {"frequency_cm-1": 451, "symmetry": "Ag", "area_percent_of_strongest": null, "kinetic_energy_and_motion": "B 70%, H 30%; shifts BH₄ groups"}, {"frequency_cm-1": 470, "symmetry": "Eg", "area_percent_of_strongest": null, "kinetic_energy_and_motion": "H 92%; turns BH₄ groups"}, {"frequency_cm-1": 480, "symmetry": "Ag", "area_percent_of_strongest": null, "kinetic_energy_and_motion": "H 89%; turns BH₄ groups"}, {"frequency_cm-1": 504, "symmetry": "Eg", "area_percent_of_strongest": null, "kinetic_energy_and_motion": "H 92%; turns BH₄ groups"}, {"frequency_cm-1": 510, "symmetry": "Bg", "area_percent_of_strongest": null, "kinetic_energy_and_motion": "H 93%; turns BH₄ groups"}, {"frequency_cm-1": 526, "symmetry": "Ag", "area_percent_of_strongest": null, "kinetic_energy_and_motion": "H 96%; turns BH₄ groups"}, {"frequency_cm-1": 529, "symmetry": "Bg", "area_percent_of_strongest": null, "kinetic_energy_and_motion": "H 96%; turns BH₄ groups"}, {"frequency_cm-1": 1089, "symmetry": "Ag", "area_percent_of_strongest": null, "kinetic_energy_and_motion": "H 85%; bends BH₄ groups"}, {"frequency_cm-1": 1093, "symmetry": "Bg", "area_percent_of_strongest": null, "kinetic_energy_and_motion": "H 86%; bends BH₄ groups"}, {"frequency_cm-1": 1095, "symmetry": "Eg", "area_percent_of_strongest": null, "kinetic_energy_and_motion": "H 85%; bends BH₄ groups"}, {"frequency_cm-1": 1104, "symmetry": "Ag", "area_percent_of_strongest": null, "kinetic_energy_and_motion": "H 85%; bends BH₄ groups"}, {"frequency_cm-1": 1114, "symmetry": "Eg", "area_percent_of_strongest": null, "kinetic_energy_and_motion": "H 86%; bends BH₄ groups"}, {"frequency_cm-1": 1116, "symmetry": "Bg", "area_percent_of_strongest": null, "kinetic_energy_and_motion": "H 86%; bends BH₄ groups"}, {"frequency_cm-1": 1201, "symmetry": "Bg", "area_percent_of_strongest": null, "kinetic_energy_and_motion": "H 85%; bends BH₄ groups"}, {"frequency_cm-1": 1203, "symmetry": "Eg", "area_percent_of_strongest": null, "kinetic_energy_and_motion": "H 85%, B 15%; bends BH₄ groups"}, {"frequency_cm-1": 1232, "symmetry": "Ag", "area_percent_of_strongest": null, "kinetic_energy_and_motion": "H 88%; bends BH₄ groups"}, {"frequency_cm-1": 1261, "symmetry": "Ag", "area_percent_of_strongest": null, "kinetic_energy_and_motion": "H 100%; bends BH₄ groups"}, {"frequency_cm-1": 1266, "symmetry": "Eg", "area_percent_of_strongest": null, "kinetic_energy_and_motion": "H 100%; bends BH₄ groups"}, {"frequency_cm-1": 1281, "symmetry": "Bg", "area_percent_of_strongest": null, "kinetic_energy_and_motion": "H 100%; bends BH₄ groups"}, {"frequency_cm-1": 1283, "symmetry": "Ag", "area_percent_of_strongest": null, "kinetic_energy_and_motion": "H 100%; bends BH₄ groups"}, {"frequency_cm-1": 1285, "symmetry": "Eg", "area_percent_of_strongest": null, "kinetic_energy_and_motion": "H 100%; bends BH₄ groups"}, {"frequency_cm-1": 1285, "symmetry": "Bg", "area_percent_of_strongest": null, "kinetic_energy_and_motion": "H 100%; bends BH₄ groups"}, {"frequency_cm-1": 2299, "symmetry": "Eg", "area_percent_of_strongest": null, "kinetic_energy_and_motion": "H 96%; stretches B–H"}, {"frequency_cm-1": 2306, "symmetry": "Ag", "area_percent_of_strongest": null, "kinetic_energy_and_motion": "H 95%; stretches B–H"}, {"frequency_cm-1": 2310, "symmetry": "Bg", "area_percent_of_strongest": null, "kinetic_energy_and_motion": "H 98%; stretches B–H"}, {"frequency_cm-1": 2323, "symmetry": "Eg", "area_percent_of_strongest": null, "kinetic_energy_and_motion": "H 94%; stretches B–H"}, {"frequency_cm-1": 2327, "symmetry": "Ag", "area_percent_of_strongest": null, "kinetic_energy_and_motion": "H 93%; stretches B–H antisymmetrically"}, {"frequency_cm-1": 2338, "symmetry": "Ag", "area_percent_of_strongest": null, "kinetic_energy_and_motion": "H 93%; stretches B–H"}, {"frequency_cm-1": 2344, "symmetry": "Bg", "area_percent_of_strongest": null, "kinetic_energy_and_motion": "H 91%; stretches B–H antisymmetrically"}, {"frequency_cm-1": 2349, "symmetry": "Bg", "area_percent_of_strongest": null, "kinetic_energy_and_motion": "H 92%; stretches B–H antisymmetrically"}, {"frequency_cm-1": 2358, "symmetry": "Eg", "area_percent_of_strongest": null, "kinetic_energy_and_motion": "H 91%; stretches B–H antisymmetrically"}, {"frequency_cm-1": 2581, "symmetry": "Bg", "area_percent_of_strongest": null, "kinetic_energy_and_motion": "H 91%; stretches B–H antisymmetrically"}, {"frequency_cm-1": 2581, "symmetry": "Eg", "area_percent_of_strongest": null, "kinetic_energy_and_motion": "H 91%; stretches B–H antisymmetrically"}, {"frequency_cm-1": 2586, "symmetry": "Ag", "area_percent_of_strongest": null, "kinetic_energy_and_motion": "H 91%; stretches B–H antisymmetrically"}], "optical_modes_by_where_symmetry_allows_them": {"Raman": "15Ag + 17Bg + 17Eg", "infrared": "16Au + 16Eu", "neither Raman nor infrared": "15Bu"}, "mean_electronic_permittivity": 2.37}, "structure": {"origin_choice": 2, "cell": {"a": 7.576, "c": 18.629}, "sites": [["Cs", "4a", 0, 0.25, 0.125], ["Y", "4b", 0, 0.25, 0.625], ["B", "16f", 0.1124, -0.0022, 0.6962], ["H", "16f", 0.0435, 0.4712, 0.7099], ["H", "16f", 0.1203, 0.4681, 0.369], ["H", "16f", 0.1271, 0.0801, 0.9805], ["H", "16f", 0.1151, 0.446, 0.543]], "relaxed_in": "r²SCAN", "starting_structure": "a calculated one from the Materials Project"}, "ground_state": {"method": "r²SCAN", "program": "dft", "energy_above_hull_meV_per_atom": 0, "magnetic_order": "none"}, "notes_on_the_results": {"notes": ["Its lines under 50 cm⁻¹ aren't counted among the strongest, in the shares or in the efficiencies. They lie close to the laser's own line, and their areas go nearly as the inverse square of an unsure frequency. As calculated, and in percent of the strongest line above 50 cm⁻¹, those areas are 1 at 29 and 1 at 43 cm⁻¹.", "By the unsettled areas, the line of largest area above 50 cm⁻¹, at 2306 cm⁻¹ and of symmetry Ag, has an efficiency of 105 × 10⁻⁹ per cm and steradian, and 16% of the area of all the lines above 50 cm⁻¹. Together, they have 636 × 10⁻⁹ per cm and steradian.", "No strongest line or area counts as a value, since the structure is unstable as calculated.", "In the vibration at 2306 cm⁻¹, with the largest move of an atom taken as 0.1 Å, the first-order changes of length include +0.01 to +0.11 Å for B–H (1.20 to 1.24 Å long, and changing most at 1.24) and 0.00 to +0.02 Å for Y–H (2.30 to 2.33 Å long, and changing most at 2.32).", "For the three strongest lines above 50 cm⁻¹ by the unsettled areas, the sites with at least 15% of the kinetic energy are: H2 (90%) in the Ag line at 2306 cm⁻¹; H3 (89%) in the Ag line at 2586 cm⁻¹; H1 (90%) in the Ag line at 2338 cm⁻¹. An element's sites are numbered in the structure's order.", "An imaginary frequency means that in r²SCAN the crystal would distort along that vibration. Moving the atoms along the vibration at 132i cm⁻¹ would lower the space group to I4_1.", "An imaginary mode, Au at 132i cm⁻¹, isn't Raman-active, and so isn't among the lines.", "Its harmonic spectrum, by frozen waves, has a mode of 133i cm⁻¹ at Γ, so the crystal may distort at 0 K, and all of this is for the undistorted structure."]}, "run_times": {"this_property": ["r²SCAN DFPT Γ-point phonons, permittivity and Born charges with their ground state (44 atoms, 3×3×3 k-mesh, further k-points of its own for the field's response): 47 s on 16 vCPUs (AMD EPYC).", "r²SCAN DFPT Raman tensors and χ⁽²⁾ with their ground state (44 atoms, 2×2×2 k-mesh, 3×3×3 k-mesh for the density and further k-points of its own for the field's response): 47 s on 16 vCPUs (Intel Xeon).", "Together these used 25 vCPU-minutes."]}}